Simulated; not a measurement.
{"formula": "Mn2Ni2IrPtAl2", "space_group": "P-4m2", "property": "Bader charges", "method": {"name": "r²SCAN, with Bader's analysis of the density", "program": "our DFT code", "known_error": "In our tests on over 100 crystals, our DFT code's and VASP's mean charges of an element differed by 0.01 e in the median, and by about 0.3 e at most, in perchlorates, where our DFT code's match a calculation with all the electrons."}, "notes": ["A Bader charge is not an oxidation state: in a salt it's usually smaller, and in an alloy it also counts how the atoms share the space.", "Our own script averages the atoms' charges, and gives any maximum of the density on a bond between two like atoms of a non-metal or metalloid to those atoms.", "Electrons between the atoms, as in an electride, count as an atom's unless the density has a maximum there.", "The values leave out spin–orbit coupling.", "The remaining notes are on the crystal's structure and ground state.", "r²SCAN can give a metal moments that are too large, or that the real one lacks, and can choose the wrong order."], "values": {"mean_charges_e": {"Mn": 0.83, "Ni": -0.48, "Ir": -2.5, "Pt": -2.22, "Al": 2.01}, "mean_basin_volumes_Å3": {"Mn": 10.1, "Ni": 13.6, "Ir": 24.3, "Pt": 23.5, "Al": 5.5}}, "structure": {"cell": {"a": 4.189, "c": 6.043}, "sites": [["Mn", "2g", 0, 0.5, 0.2483], ["Ni", "1a", 0, 0, 0], ["Ni", "1c", 0.5, 0.5, 0.5], ["Ir", "1b", 0.5, 0.5, 0], ["Pt", "1d", 0, 0, 0.5], ["Al", "2g", 0, 0.5, 0.7539]], "relaxed_in": "r²SCAN", "starting_structure": "a calculated one from the Open Quantum Materials Database"}, "ground_state": {"method": "r²SCAN", "program": "our DFT code", "energy_above_hull_meV_per_atom": 26, "magnetic_order": "ferromagnetic"}, "run_times": {"this_property": ["Our DFT code, r²SCAN single point with Bader charges (8 atoms, 810 k-points, spin-polarised): 1.7 min on 4 vCPUs (AMD EPYC)."]}}